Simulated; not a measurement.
{"series": "Mo(CH3NCH2)(N(CH3)2)3* → Mo(N(CH3)2)3* + CH3NCH2*, on the clean faces of conductors", "what_changes": "the face", "about": "These values are gathered from the members' own records, and the series may have further members that aren't given here. A pair of members is compared in the methods that have both. The methods disagree on it if two put it in opposite orders, each by more than any stated margin, and it's otherwise too close to tell if one is within that margin. Signs are counted likewise. A percentage is null where the mean size is within the margin. Agreement between methods doesn't show that they're right.", "quantities": [{"quantity": "the reaction's energy, in eV", "methods_and_checks": ["Plane-wave PAW DFT. rev-vdW-DF2 made the structures and vibrations, from starts that learned potentials proposed, and r²SCAN+rVV10, optB88-vdW and RPBE are single points on those structures. optB88-vdW is close kin to rev-vdW-DF2, so their agreement shows little, and RPBE has no dispersion, so it binds large fragments too weakly. A star marks what is adsorbed. Each fragment is alone in its cell on a clean face, where a film that grows is crowded and rough. Energies are electronic, with no zero-point energy unless they say so. Against 9 binding energies of H, O and small molecules on Ru, Rh and Ir, derived from measurements, the mean absolute error was 0.33 eV (29% of the mean size) in rev-vdW-DF2, 0.49 (43%) in r²SCAN+rVV10, 0.33 (29%) in optB88-vdW and 0.29 (25%) in RPBE. In rev-vdW-DF2, all of them were too strong. RPBE's error is mostly that of NH₃ and two alkanes, which it binds too weakly or not at all. In rev-vdW-DF2, 7 differences between them of over 0.2 eV (0.61 on average) were 25% off, and 100% had the right sign. So rev-vdW-DF2 missed our pass mark (0.2 eV and 25%, with differences under 50% off and 85% right in sign). Trends between faces are barely tested. No measured case had a halogen, a precursor or a large ligand, or was on Mo or a compound. In all 26 whole reactions that were checked against tabulated enthalpies (of metal halides, carbonyls and RuO₄), all four methods put the way from the gaseous precursor to the film too far uphill, by a mean 1.6 to 1.9 eV a molecule (47% to 57% of the mean size). Their spread doesn't show this error, and how it's shared among the steps is unknown."], "members": [{"member": "Mo(110)", "rev-vdW-DF2": -1.15, "r²SCAN+rVV10": -1.18, "optB88-vdW": -1.2, "RPBE": -1.66}, {"member": "Mo(111)", "rev-vdW-DF2": -2.35, "r²SCAN+rVV10": -2.39, "optB88-vdW": -2.38, "RPBE": -2.8}, {"member": "Mo(321)", "rev-vdW-DF2": -1.8, "r²SCAN+rVV10": -1.95, "optB88-vdW": -1.62, "RPBE": -1.38}, {"member": "Mo₃Si(110)", "rev-vdW-DF2": -1.02, "r²SCAN+rVV10": -0.93, "optB88-vdW": -1.07, "RPBE": -1.14}, {"member": "Mo₅Si₃(110)", "rev-vdW-DF2": -1.43, "r²SCAN+rVV10": -1.44, "optB88-vdW": -1.35, "RPBE": -1.3}, {"member": "hexagonal MoSi₂(10-11)", "rev-vdW-DF2": -1.16, "r²SCAN+rVV10": -1.31, "optB88-vdW": -1.14, "RPBE": -1.17}, {"member": "tetragonal MoSi₂(110)", "rev-vdW-DF2": -0.89, "r²SCAN+rVV10": -0.99, "optB88-vdW": -0.86, "RPBE": -1.26}, {"member": "tetragonal MoSi₂(112)", "rev-vdW-DF2": -1.8, "r²SCAN+rVV10": -2.02, "optB88-vdW": -1.64, "RPBE": -1.99}, {"member": "β-Mo₂N(001)", "rev-vdW-DF2": -1.55, "r²SCAN+rVV10": -1.45, "optB88-vdW": -1.59, "RPBE": -1.94}], "agreement": {"margin": 0.05, "all methods but RPBE": {"on_each_member's_sign": {"agree": 9, "disagree": 0}, "on_each_pair's_order": {"agree": 30, "disagree": 2, "too_close_to_tell": 4}}, "all methods": {"on_each_member's_sign": {"agree": 9, "disagree": 0}, "on_each_pair's_order": {"agree": 25, "disagree": 6, "too_close_to_tell": 5}}, "r²SCAN+rVV10 against rev-vdW-DF2": {"on_each_member's_sign": {"agree": 9, "disagree": 0}, "on_each_pair's_order": {"agree": 32, "disagree": 1, "too_close_to_tell": 3}, "mean_difference": -0.0567, "mean_absolute_difference_as_percent_of_the_mean_size": 6.8, "mean_absolute_difference_in_changes_between_members_as_percent_of_their_mean_size": 23.8}, "optB88-vdW against rev-vdW-DF2": {"on_each_member's_sign": {"agree": 9, "disagree": 0}, "on_each_pair's_order": {"agree": 32, "disagree": 0, "too_close_to_tell": 4}, "mean_difference": 0.0333, "mean_absolute_difference_as_percent_of_the_mean_size": 4.9, "mean_absolute_difference_in_changes_between_members_as_percent_of_their_mean_size": 18.7}, "RPBE against rev-vdW-DF2": {"on_each_member's_sign": {"agree": 9, "disagree": 0}, "on_each_pair's_order": {"agree": 26, "disagree": 5, "too_close_to_tell": 5}, "mean_difference": -0.166, "mean_absolute_difference_as_percent_of_the_mean_size": 19.7, "mean_absolute_difference_in_changes_between_members_as_percent_of_their_mean_size": 65.6}}}, {"quantity": "the barrier, as the rise from the reactants to the highest of them, the top and the products, in eV", "methods_and_checks": ["Plane-wave PAW DFT. rev-vdW-DF2 made the structures and vibrations, from starts that learned potentials proposed, and r²SCAN+rVV10, optB88-vdW and RPBE are single points on those structures. optB88-vdW is close kin to rev-vdW-DF2, so their agreement shows little, and RPBE has no dispersion, so it binds large fragments too weakly. A star marks what is adsorbed. Each fragment is alone in its cell on a clean face, where a film that grows is crowded and rough. Energies are electronic, with no zero-point energy unless they say so. Against 15 barriers of small molecules on Ru, Rh, Ir and NiAl, derived from measurements (three are those of functionals that match molecular beams, one of them RPBE), the mean absolute error was 0.41 eV (46% of the mean size) in rev-vdW-DF2, 0.50 (55%) in r²SCAN+rVV10, 0.35 (39%) in optB88-vdW and 0.16 (18%) in RPBE. On average rev-vdW-DF2 put the 7 from the gas 0.56 eV (77%) too low, the 5 splittings on the surface 0.29 eV (31%) too low and the 3 recombinations 0.28 eV (22%) too high. In rev-vdW-DF2, 29 differences between them of over 0.2 eV (0.87 on average) were 58% off, and 86% had the right sign. So rev-vdW-DF2 missed our pass mark (0.2 eV and 25%, with differences under 50% off and 85% right in sign). RPBE met it. Trends between faces are barely tested. No measured case had a halogen, a precursor or a large ligand, or was on Mo or a silicide. In all 26 whole reactions that were checked against tabulated enthalpies (of metal halides, carbonyls and RuO₄), all four methods put the way from the gaseous precursor to the film too far uphill, by a mean 1.6 to 1.9 eV a molecule (47% to 57% of the mean size). Their spread doesn't show this error, and how it's shared among the steps is unknown."], "members": [{"member": "Mo(110)", "rev-vdW-DF2": 0.43, "r²SCAN+rVV10": 0.47, "optB88-vdW": 0.37, "RPBE": 0.29}, {"member": "Mo(111)", "rev-vdW-DF2": 0.05, "r²SCAN+rVV10": 0.07, "optB88-vdW": 0.02, "RPBE": 0.0}, {"member": "Mo(321)", "rev-vdW-DF2": 0.32, "r²SCAN+rVV10": 0.36, "optB88-vdW": 0.46, "RPBE": 1.13}, {"member": "Mo₃Si(110)", "rev-vdW-DF2": 0.27, "r²SCAN+rVV10": 0.32, "optB88-vdW": 0.23, "RPBE": 0.06}, {"member": "Mo₅Si₃(110)", "note": "Further bonds part past its top.", "rev-vdW-DF2": 1.13, "r²SCAN+rVV10": 1.18, "optB88-vdW": 1.17, "RPBE": 1.11}, {"member": "hexagonal MoSi₂(10-11)", "note": "On the lowest proposed path DFT found no saddle, and its start relaxed straight to the products.", "rev-vdW-DF2": 0.09, "r²SCAN+rVV10": 0.1, "optB88-vdW": 0.06, "RPBE": 0.0}, {"member": "tetragonal MoSi₂(110)", "rev-vdW-DF2": 1.0, "r²SCAN+rVV10": 1.03, "optB88-vdW": 0.94, "RPBE": 0.73}, {"member": "tetragonal MoSi₂(112)", "note": "On a rigid slab the saddle has no imaginary mode, so its lowest one is left out of the rates. The top moves an atom of the slab by 0.92 Å, so it doesn't simply lie on the face as that was cut.", "rev-vdW-DF2": 0.63, "r²SCAN+rVV10": 0.5, "optB88-vdW": 0.62, "RPBE": 0.73}, {"member": "β-Mo₂N(001)", "rev-vdW-DF2": 0.49, "r²SCAN+rVV10": 0.51, "optB88-vdW": 0.48, "RPBE": 0.41}], "agreement": {"margin": 0.05, "all methods but RPBE": {"on_each_member's_sign": {"agree": 8, "disagree": 0, "too_close_to_tell": 1}, "on_each_pair's_order": {"agree": 29, "disagree": 1, "too_close_to_tell": 6}}, "all methods": {"on_each_member's_sign": {"agree": 7, "disagree": 0, "too_close_to_tell": 2}, "on_each_pair's_order": {"agree": 25, "disagree": 4, "too_close_to_tell": 7}}, "r²SCAN+rVV10 against rev-vdW-DF2": {"on_each_member's_sign": {"agree": 8, "disagree": 0, "too_close_to_tell": 1}, "on_each_pair's_order": {"agree": 31, "disagree": 0, "too_close_to_tell": 5}, "mean_difference": 0.0144, "mean_absolute_difference_as_percent_of_the_mean_size": 8.8, "mean_absolute_difference_in_changes_between_members_as_percent_of_their_mean_size": 11.3}, "optB88-vdW against rev-vdW-DF2": {"on_each_member's_sign": {"agree": 8, "disagree": 0, "too_close_to_tell": 1}, "on_each_pair's_order": {"agree": 32, "disagree": 1, "too_close_to_tell": 3}, "mean_difference": -0.00667, "mean_absolute_difference_as_percent_of_the_mean_size": 9.5, "mean_absolute_difference_in_changes_between_members_as_percent_of_their_mean_size": 14.9}, "RPBE against rev-vdW-DF2": {"on_each_member's_sign": {"agree": 7, "disagree": 0, "too_close_to_tell": 2}, "on_each_pair's_order": {"agree": 28, "disagree": 4, "too_close_to_tell": 4}, "mean_difference": 0.00556, "mean_absolute_difference_as_percent_of_the_mean_size": 40.1, "mean_absolute_difference_in_changes_between_members_as_percent_of_their_mean_size": 69.6}}}]}